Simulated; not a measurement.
{"formula": "Nb12IrIn3", "space_group": "Pmmm", "property": "Bader charges", "method": {"name": "r²SCAN, with Bader's analysis of the density", "program": "our DFT code", "known_error": "In our tests on over 100 crystals, our DFT code's and VASP's mean charges of an element differed by 0.01 e in the median, and by about 0.3 e at most, in perchlorates, where our DFT code's match a calculation with all the electrons."}, "notes": ["Sites are numbered by element in the order of the structure's list, and are given only where an element's atoms differ by 0.05 e or more.", "A Bader charge is not an oxidation state: in a salt it's usually smaller, and in an alloy it also counts how the atoms share the space.", "Our own script averages the atoms' charges, and gives any maximum of the density on a bond between two like atoms of a non-metal or metalloid to those atoms.", "Electrons between the atoms, as in an electride, count as an atom's unless the density has a maximum there.", "The values leave out spin–orbit coupling."], "structure": {"cell": {"a": 5.246, "b": 5.255, "c": 10.591}, "sites": [["Nb", "2i", 0.2575, 0, 0], ["Nb", "2j", 0.2435, 0, 0.5], ["Nb", "2r", 0, 0.5, 0.1158], ["Nb", "2r", 0, 0.5, 0.3692], ["Nb", "4v", 0.5, 0.257, 0.2412], ["Ir", "1f", 0.5, 0.5, 0], ["In", "1h", 0.5, 0.5, 0.5], ["In", "2q", 0, 0, 0.25]], "relaxed_in": "r²SCAN", "starting_structure": "a calculated one from the Alexandria database"}, "values": {"mean_charges_e": {"Nb": 0.38, "Ir": -2.13, "In": -0.82}, "charges_of_unlike_sites_e": {"Nb1": 0.48, "Nb2": 0.26, "Nb3": 0.47, "Nb4": 0.32, "Nb5": 0.39}, "mean_basin_volumes_Å3": {"Nb": 17.2, "Ir": 23.7, "In": 20.7}}, "ground_state": {"method": "r²SCAN", "program": "our DFT code", "energy_above_hull_meV_per_atom": 17, "magnetic_order": "none"}, "run_times": {"this_property": ["Our DFT code, r²SCAN single point with Bader charges (16 atoms, 294 k-points): 20 s on 16 vCPUs (AMD EPYC)."]}}